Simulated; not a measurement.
{"formula": "BaCdI4", "space_group": "I4_1/amd", "property": "Bader charges", "method": {"name": "r²SCAN+rVV10, with Bader's analysis of the density", "program": "our DFT code", "known_error": "In our tests on over 100 crystals, our DFT code's and VASP's mean charges of an element differed by 0.01 e in the median, and by about 0.3 e at most, in perchlorates, where our DFT code's match a calculation with all the electrons."}, "notes": ["A Bader charge is not an oxidation state: in a salt it's usually smaller, and in an alloy it also counts how the atoms share the space.", "Our own script averages the atoms' charges, and gives any maximum of the density on a bond between two like atoms of a non-metal or metalloid to those atoms.", "The values leave out spin–orbit coupling.", "The remaining notes are on the crystal's structure and ground state.", "The gap of a halide in r²SCAN+rVV10 is typically 25 to 35% too narrow, by our tests.", "With spin–orbit coupling a gap in r²SCAN+rVV10 is usually too narrow, so it needn't be nearer the real one than the gap without."], "structure": {"origin_choice": 2, "cell": {"a": 10.99, "c": 9.735}, "sites": [["Ba", "4a", 0, 0.75, 0.125], ["Cd", "4b", 0, 0.25, 0.375], ["I", "16h", 0, 0.0626, 0.183]], "relaxed_in": "r²SCAN+rVV10", "starting_structure": "a calculated one from the Alexandria database"}, "values": {"mean_charges_e": {"Ba": 1.53, "Cd": 0.85, "I": -0.59}, "mean_basin_volumes_Å3": {"Ba": 28.9, "Cd": 22.7, "I": 54.1}}, "ground_state": {"method": "r²SCAN+rVV10", "program": "our DFT code", "energy_above_hull_meV_per_atom": 87, "magnetic_order": "none"}, "notes_on_the_results": {"notes": ["The basins leave out 9% of the cell, where the density is under 0.001 electrons per bohr³."]}, "run_times": {"this_property": ["Our DFT code, r²SCAN+rVV10 single point with Bader charges (12 atoms, 4×4×4 k-mesh): 72 s on 4 vCPUs (Intel Xeon)."]}}